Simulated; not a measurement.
{"formula": "Zr3Ir2PdAl3", "space_group": "P-62m", "property": "Mössbauer parameters", "of": {"nucleus": "193Ir"}, "method": {"name": "r²SCAN", "program": "dft", "known_error": "These runs use's own PAW data, which differ from the ground state's."}, "notes": ["Spin–orbit coupling is left out, which can move the gradients at and beside Ir. In our tests it moved some heavy elements' by next to nothing, and Bi's in Bi₂Se₃ by over half."], "structure": {"cell": {"a": 7.218, "c": 3.472}, "sites": [["Zr", "3f", 0.4076, 0, 0], ["Ir", "2d", "1/3", "2/3", 0.5], ["Pd", "1a", 0, 0, 0], ["Al", "3g", 0.7398, 0, 0.5]], "relaxed_in": "r²SCAN", "starting_structure": "a calculated one from the Open Quantum Materials Database"}, "values": {"sites": {"Ir": {"isomer_shift_mm_per_s": 1.79, "quadrupole_splitting_mm_per_s": 6.89, "Vzz_1e21_V_per_m2": 44.7, "asymmetry": 0, "Vzz_axis": "along c"}}}, "ground_state": {"method": "r²SCAN", "program": "dft", "energy_above_hull_meV_per_atom": 10, "magnetic_order": "none"}, "notes_on_the_results": {"notes": ["The parameters are for atoms at rest. Velocities are for the γ ray of 73 keV. The splitting has the sign of eQVzz, for the ground level's tabulated quadrupole moment Q of +751 mb (Stone, IAEA, INDC(NDS)-0833, 2021).", "By Löwdin's projections in the DFT code, Ir's d orbitals hold 8.02 electrons, and dxy + dx²−y² − (dxz + dyz)/2 − dz² is +0.01, with z along the axis of Vzz. These counts move charge from anions to cations, so they compare only between sites with like neighbours, and to about 0.03 electron. A positive imbalance makes Vzz more positive, but uneven p orbitals, which aren't counted, often outweigh it.", "The isomer shift is against Ir metal, from the density at the nucleus by a straight line that is fitted to the measured shifts of 7 sites. So few sites make the known error itself unsure, and five of them are complex ions, which we calculated in salts of our own choice."]}, "run_times": {"this_property": ["r²SCAN single point with electric field gradients (9 atoms, 3,456 k-points): 82 s on 4 vCPUs (Intel Xeon).", "r²SCAN single point with electric field gradients on a coarser k-mesh as a check (9 atoms, 1,458 k-points): 1.8 min on 4 vCPUs (Intel Xeon).", "r²SCAN single point (9 atoms, 686 k-points): 23 s on 4 vCPUs (AMD EPYC).", "Together these used 14 vCPU-minutes."]}}